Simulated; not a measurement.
{"formula": "PbVO3Cl", "space_group": "Pnma", "property": "spin–orbit splittings at the band edges", "method": {"name": "r²SCAN with spin–orbit coupling", "program": "dft", "known_error": "In our tests on 11 semiconductors with no atom heavier than tellurium, r²SCAN's split-off energies were typically 5% under the measured ones (in Carrier and Wei, arXiv:cond-mat/0403409), while its gaps are usually too narrow, and its spin splittings have had only one test against measurement (Sakano et al., arXiv:1205.3005)."}, "notes": ["The bands, and so the gap, were made self-consistent with spin–orbit coupling, with no atom moved.", "The crystal has an inversion, which with time reversal keeps every level twofold, so no band's spins are split.", "Coordinates of k are in the reciprocal axes of the conventional cell.", "The remaining notes are on the crystal's structure and ground state.", "In our tests on thirteen oxides of pentavalent V, the gap in r²SCAN was from 13% narrower than the measured one to 30% wider, and more often wider."], "values": {"r²SCAN_gap_without_the_coupling_eV": 2.29, "r²SCAN_gap_with_the_coupling_eV": 2.27, "valence_top_at": "near k = (0.17, 0, 0)", "conduction_bottom_at": "near k = (0, 0, 0.46)", "valence_spin_splitting_meV": 0, "valence_spin_splitting_coefficient_α_eV_Å": 0, "conduction_spin_splitting_meV": 0, "conduction_spin_splitting_coefficient_α_eV_Å": 0}, "measured": ["Measured: band gap 2.25 eV (powder, diffuse reflectance)."], "structure": {"cell": {"a": 10.026, "b": 5.247, "c": 7.093}, "sites": [["Pb", "4c", 0.1743, 0.25, 0.1051], ["V", "4c", 0.0287, 0.25, 0.5684], ["O", "4c", 0.1404, 0.25, 0.7313], ["O", "8d", 0.0894, 0.0061, 0.3875], ["Cl", "4c", 0.3951, 0.25, 0.4461]], "relaxed_in": "r²SCAN+rVV10", "starting_structure": "a measured one from the Crystallography Open Database"}, "ground_state": {"method": "r²SCAN+rVV10", "program": "dft", "energy_above_hull_meV_per_atom": 0, "magnetic_order": "none"}, "notes_on_the_results": {"notes": ["Without the coupling, neither edge is a threefold level that lies clear of the other bands, so no split-off energy is given."]}, "run_times": {"this_property": ["r²SCAN single point (24 atoms, 36 k-points): 14 s on 4 vCPUs (AMD EPYC).", "r²SCAN single point (24 atoms, 108 k-points): 11 s on 16 vCPUs (AMD EPYC).", "r²SCAN single point with band energies, 2 runs (24 atoms, 36 k-points): 13 s (bands at 46 k-points) and 15 s (bands at 64 k-points) on 16 vCPUs (AMD EPYC).", "r²SCAN single point with band energies (24 atoms, 36 k-points, bands at 16 k-points): 22 s on 4 vCPUs (AMD EPYC).", "r²SCAN+SOC single point with band energies (24 atoms, 36 k-points, with a search for the band edges over many further k-points): 25 s on 16 vCPUs (AMD EPYC).", "Together these used 19 vCPU-minutes."]}}